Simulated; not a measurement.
{"step": "Ti(CH3)Cl3* → Ti(CH2)Cl3* + H*", "covered_by": "Ti*, 25 in the cell, or 17.9 a nm²", "face": "Al₃Ti(110)", "about": "Part of a network of reactions for the thermal atomic layer deposition of Al3Ti on itself. The slab was cut from the crystal at rev-vdW-DF2's lattice (a = 3.833, c = 8.610 Å), and is 8.1 Å thick, with its lowest 57% of atoms held and Al outermost. In rev-vdW-DF2 it had the lowest surface energy of 23 endings of 9 low-index faces that aren't polar, each in its smallest cell, at chemical potentials midway between those of the film's equilibria with its two neighbouring solids. In rev-vdW-DF2's tests of this slab with Cl, CO and an adatom, a finer k-mesh than the energies' moved an energy of adsorption by up to 0.03 eV (1.9%), a wider cell (where the site was the same) by 0.007 eV (0.5%), and more held layers by 0.07 eV (4.5%), where the percentages are of those energies' mean size.", "method": "Plane-wave PAW DFT in our DFT code. rev-vdW-DF2 made the structures and vibrations, from starts that learned potentials proposed, and r²SCAN+rVV10, optB88-vdW and RPBE are single points on those structures. optB88-vdW is close kin to rev-vdW-DF2, so their agreement shows little. RPBE has no dispersion, so it binds large fragments too weakly, to the slab and to each other. A star marks what is adsorbed. Energies are electronic, with no zero-point energy unless they say so. PET-MAD ran with D3 dispersion. The slab is Al66Ti18, with its lowest 48 atoms held, in a cell of 1.40 nm² by 27.5 Å, with a dipole correction. Its k-mesh is 2×2 shifted for structures and 3×3 shifted for energies, which are extrapolated from a Gaussian smearing of 0.2 eV. Each energy had a search for lower electronic states. rev-vdW-DF2's also tested for a magnet, and the other methods have spin only where it found one. But r²SCAN+rVV10, which favours magnets, was tried with spin on this layer in any case. In a bond or a structure the slab's atoms are marked (s) and the layer's (l), and z is from the slab's highest atom under the layer alone. Atoms count as bonded within 1.22 times the sum of their covalent radii plus 0.1 Å, and hollows of different stacking aren't told apart. Wavenumbers are with the slab held still, so by the reduced mass the stretch of a bond to one of its atoms is too low, by up to about half where that atom is much the lighter. The layer is held still too, so the stretch of a heavy atom's bond to one of its light atoms can be several times too low. The layer serves as the surface. Its atoms stay near their places in the lowest arrangement found in which all touch the slab, and none of the slab's moves by over about 1.8 Å. Each energy is taken against that layer alone. Whatever the equation names is added to the whole layer. Whether such a layer would form, or last at a process's temperature, isn't tested here. Each reactant and product is at its lowest found, in a cell of its own with the whole layer.", "the_layer_alone_in_rev-vdW-DF2": {"copies_by_their_bonds": {"Ti to 1 Al": 11, "Ti to 4 Al and 1 Ti": 6, "Ti to 5 Al": 6, "Ti to 2 Al": 2}, "contacts_of_bonding_length_between_copies": {"Ti–Ti": 77}, "it_rebuilds_the_face": "It moves atoms of the slab by up to about 1.1 Å."}, "search": "The learned potential PET-MAD began 18 scans and 40 guesses with the bonds half made, and refined the lowest. DFT tried 2 of its lowest paths, and a lower one may exist. Moves between sites are taken to be faster than the step.", "known_errors": ["Against 15 barriers of small molecules on Ru, Rh, Ir and NiAl, derived from measurements (three are those of functionals that match molecular beams, one of them RPBE), the mean absolute error was 0.41 eV (46% of the mean size) in rev-vdW-DF2, 0.50 (55%) in r²SCAN+rVV10, 0.35 (39%) in optB88-vdW and 0.16 (18%) in RPBE. On average rev-vdW-DF2 put the 7 from the gas 0.56 eV (77%) too low, the 5 splittings on the surface 0.29 eV (31%) too low and the 3 recombinations 0.28 eV (22%) too high. In rev-vdW-DF2, 29 differences between them of over 0.2 eV (0.87 on average) were 58% off, and 86% had the right sign. So rev-vdW-DF2 missed our pass mark (0.2 eV and 25%, with differences under 50% off and 85% right in sign). RPBE met it. Trends between faces are barely tested. No measured case had a halogen, a precursor or a large ligand, or was on Mo or a silicide.", "In all 26 whole reactions that were checked against tabulated enthalpies (of metal halides, carbonyls and RuO₄), all four methods put the way from the gaseous precursor to the film too far uphill, by a mean 1.6 to 1.9 eV a molecule (47% to 57% of the mean size). Their spread doesn't show this error, and how it's shared among the steps is unknown.", "That check is of clean faces. Among spectators only two values were checked, water's binding among O on Ru and CO's barrier to burning among O on Rh (with 0.44 of a layer, against the measured 0.5), and the mean absolute error was 0.18 eV (20% of the mean size) in rev-vdW-DF2, 0.33 (37%) in r²SCAN+rVV10, 0.18 (21%) in optB88-vdW and 0.27 (30%) in RPBE. These are too few for a pass.", "A lower arrangement may exist. A fragment that is no step's reactant has seldom had such a start.", "Of 161 random states and tops on covered faces, a search twice as long from another seed found one lower by over 0.1 eV for 29 (18%), by 1.12 eV at most, and only a higher one for 25. It found one for 1 of the 2 that had none.", "In 14 random cases with no spin in the narrower cells, VASP's r²SCAN+rVV10 gave the saddles' heights over their two ends within 0.008 eV of this program's on average (1.0% of their mean size), and 0.04 eV at worst."], "outcome": "The top is a saddle that was converged on DFT's forces, with a negative curvature along its mode. DFT relaxations from its two sides gave the structures before and after it. Those could stop at 0.05 eV/Å, so either may be a shelf and no true minimum.", "top_above_the_reactants_eV": {"covered": {"rev-vdW-DF2": 0.3, "optB88-vdW": 0.35, "RPBE": 0.3}, "clean": {"rev-vdW-DF2": 1.31, "r²SCAN+rVV10": 1.34, "optB88-vdW": 1.31, "RPBE": 1.33}}, "top_above_the_free_molecule_eV": {"covered": {"rev-vdW-DF2": -6.09, "r²SCAN+rVV10": -6.61, "optB88-vdW": -6.0, "RPBE": -4.34, "range": "2.27 eV, 39% of their mean size (0.61 eV without RPBE)", "signs": "agree"}, "clean": {"rev-vdW-DF2": -0.94, "r²SCAN+rVV10": -1.0, "optB88-vdW": -0.94, "RPBE": 0.41}}, "rise_of_the_top_from_the_clean_face_eV": {"rev-vdW-DF2": -5.15, "r²SCAN+rVV10": -5.62, "optB88-vdW": -5.06, "RPBE": -4.75, "range": "0.87 eV, 17% of their mean size (0.56 eV without RPBE)", "signs": "agree"}, "rates": {"about": "By transition-state theory, at kT/h over the highest in free energy of the top and the two sides, with no tunnelling, diffusion or count of equivalent paths. Where two fragments meet, a constant is per site, and is to be multiplied by both coverages. The adsorbate's atoms vibrate harmonically on a rigid slab, with imaginary modes and those under 50 cm⁻¹ raised to that, which understates the entropy of what is loosely bound. They leave out the layer's own vibrations and the entropy of its arrangements. The products apart have no energy here, so no rise to them is counted.", "°C": [200, 300, 400], "forward": {"rev-vdW-DF2_zero_point_change_to_the_top_eV": -0.16, "rev-vdW-DF2_prefactor_over_the_top_at_300_°C_per_s": "8.5e+12", "log10_rate_constant_per_s": {"rev-vdW-DF2": [11.4, 11.7, 12.0], "r²SCAN+rVV10": [13.0, 13.0, 13.1], "optB88-vdW": [10.8, 11.2, 11.5], "RPBE": [11.4, 11.7, 11.9], "range": [2.2, 1.8, 1.6], "range_without_RPBE": [2.2, 1.8, 1.6]}}, "from_the_gas": {"about": "Of an ideal gas that is trapped at every collision, and then either leaves or takes this step, on 15 sites a nm².", "collisions_per_site_and_s_at_10_Pa": [6200.0, 5600.0, 5200.0], "log10_chance_per_collision": {"rev-vdW-DF2": [0.0, 0.0, 0.0], "r²SCAN+rVV10": [0.0, 0.0, 0.0], "optB88-vdW": [0.0, 0.0, 0.0], "RPBE": [0.0, 0.0, 0.0], "range": [0.0, 0.0, 0.0], "range_without_RPBE": [0.0, 0.0, 0.0]}}}, "in_rev-vdW-DF2": {"apart": {"Ti(CH3)Cl3*": "Ti to 7 Ti; C to 2 Ti; Cl to 2 Ti (×2); Cl to 1 Ti", "H*": "H to 3 Ti"}, "along_the_path": {"before": {"eV_against_the_top_on_the_structures_mesh": -0.32, "parting_C2–H3_Å": 1.14, "bonded": "Ti to 6 Ti; C to 2 Ti; H to 1 Ti; Cl to 2 Ti (×3)"}, "top": {"eV_against_the_top_on_the_structures_mesh": 0.0, "parting_C2–H3_Å": 1.52, "bonded": "Ti to 5 Ti; C to 2 Ti; H to 2 Ti; Cl to 2 Ti (×3)"}, "after": {"eV_against_the_top_on_the_structures_mesh": -1.35, "parting_C2–H3_Å": 2.81, "bonded": "Ti to 7 Ti; C to 3 Ti; H to 3 Ti; H to 1 Ti; Cl to 2 Ti (×2); Cl to 1 Ti"}}, "at_the_top": {"bonds_to_the_slab_Å": {"Ti1–Ti(l)": [2.69, 2.81, 2.85, 2.9, 3.2], "C2–Ti(l)": [2.18, 2.22], "H3–Ti(l)": [1.88, 2.05], "Cl6–Ti(l)": [2.38, 2.76], "Cl7–Ti(l)": [2.4, 2.61], "Cl8–Ti(l)": [2.41, 2.62]}, "own_bonds_Å": {"Ti1–C2": 2.32, "C2–H4": 1.11, "C2–H5": 1.13, "Ti1–Cl6": 2.64, "Ti1–Cl7": 2.63, "Ti1–Cl8": 2.59}, "bader_charge_e": "not given, as its basins were doubtful", "work_function_eV": {"the_layer_alone": 3.64, "with_it": 3.91}, "wavenumbers_cm-1": "1043i 69 93 102 125 133 151 166 188 197 231 237 255 279 318 407 439 673 899 1112 1275 1340 2635 2847", "structure_Å": "Ti1 0.00 0.00 3.00; C2 1.37 1.76 3.63; H3 2.85 2.13 3.53; H4 1.54 1.04 4.47; H5 0.98 2.68 4.16; Cl6 1.61 -1.80 4.05; Cl7 -1.54 -1.88 4.01; Cl8 -1.68 1.68 4.04; Ti(l) 2.48 1.60 1.76; Ti(l) -1.36 -0.14 0.50; Ti(l) 1.22 -0.27 0.38; Ti(l) -0.05 -2.63 2.00; Ti(l) -0.08 2.56 2.17; Ti(l) 2.71 4.00 2.71; Ti(l) 2.54 -2.02 1.86; Ti(l) -2.66 -2.04 1.89; Ti(l) -2.75 1.77 1.89"}}, "doubts": ["Some of these results are doubtful; see the notes after them."], "notes_on_the_results": {"doubts": ["Ti(CH3)Cl3* moves distant atoms of the slab or the layer by up to 0.98 Å, so its energy may include a change of the face itself.", "Ti(CH3)Cl3* had the program's warning on its electronic state: changed order, unconfirmed state.", "On PET-MAD 94 of 112 starts of Ti(CH3)Cl3* broke up, so it may split as it lands. Its state is only the lowest that stayed whole.", "H* moves distant atoms of the slab or the layer by up to 0.86 Å, so its energy may include a change of the face itself.", "H* had the program's warning on its electronic state: changed order, unconfirmed state.", "The top moves distant atoms of the slab or the layer by up to 1.0 Å, so its energy may include a change of the face itself.", "The top had the program's warning on its electronic state: changed order, unconfirmed state.", "The layer alone had the program's warning on its electronic state: changed order."]}, "run_times": ["a search for a fragment's layers with the learned potential PET-MAD (114 atoms): 2,484 s on 16 vCPUs (AMD EPYC).", "anneals by molecular dynamics, and relaxations with a learned potential, and not DFT (109 atoms): 107 s on one shared H100.", "relaxations with a learned potential, and not DFT (109 atoms): 1 s on one shared H100.", "rev-vdW-DF2 relaxation of a slab in our DFT code, 3 runs (109 atoms): 165 to 333 s each on 16 vCPUs (AMD EPYC).", "rev-vdW-DF2 single point on a slab in our DFT code, with a search for lower electronic states, 4 runs (109 to 117 atoms): 36 to 894 s each on 16 vCPUs (AMD EPYC, Intel Xeon).", "a search for a fragment's poses with the learned potential PET-MAD (117 atoms): 2,188 s on 16 vCPUs (Intel Xeon).", "a search for a step's saddles with the learned potential PET-MAD (117 atoms): 789 s on 16 vCPUs (Intel Xeon).", "rev-vdW-DF2 search for a saddle and its ends in our DFT code, with the learned potential PET-MAD choosing the steps (117 atoms): 1,168 s on 16 vCPUs (AMD EPYC).", "r²SCAN+rVV10 single point on a slab in our DFT code, with a search for lower electronic states, 2 runs (109 to 117 atoms): 420 to 441 s each on 16 vCPUs (Intel Xeon).", "optB88-vdW single point on a slab in our DFT code, with a search for lower electronic states, 2 runs (109 to 117 atoms): 60 to 179 s each on 16 vCPUs (AMD EPYC, Intel Xeon).", "RPBE single point on a slab in our DFT code, with a search for lower electronic states, 2 runs (109 to 117 atoms): 48 to 184 s each on 16 vCPUs (AMD EPYC, Intel Xeon).", "r²SCAN+rVV10 single point on a slab in our DFT code, with a search for lower electronic states, 2 runs (109 to 117 atoms): 2,015 to 2,725 s each on 32 vCPUs (AMD EPYC).", "rev-vdW-DF2 force constants of an adsorbate by finite differences in our DFT code, 2 runs (117 atoms): 423 to 685 s each on 16 vCPUs (AMD EPYC, Intel Xeon)."]}